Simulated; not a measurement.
{"formula": "Sr2Ca6Mn8O21", "space_group": "P1", "property": "band gap", "method": {"name": "HSE06, without phonons or spin–orbit coupling", "program": "dft", "known_error": "In our tests HSE06 and r²SCAN disagreed on which magnets are half-metals, as on Co₂MnSi and Co₂FeSi, and we have no test of one spin's gap against measurement."}, "notes": ["HSE06 exaggerates a metal's splitting of the spins, and can make a half-metal of one that really has no such gap, or no moments.", "The calculation keeps the crystal's symmetry, so it could miss a gap that needs orbitals or charges to order, or atoms to pair.", "The remaining notes are on the crystal's structure and ground state.", "r²SCAN+U can choose the wrong magnetic order, or give one to a crystal that really has none."], "caution": "The crystal's structure or ground state is in some doubt; see the notes after the results.", "values": {"band_gap_eV": 0.0, "gap_of_one_spin_eV": 3.57, "sizes_of_the_largest_moments_within_atomic_spheres_μB": {"Mn": 3.29, "O": 0.12}}, "structure": {"cell": {"a": 7.535, "b": 7.548, "c": 7.789, "alpha": 90.16, "beta": 93.13, "gamma": 90.5}, "sites": [["Sr", "1a", 0.005, 0.0012, -0.0061], ["Sr", "1a", 0.0226, 0.0093, 0.4808], ["Ca", "1a", 0.007, 0.4881, 0.4895], ["Ca", "1a", 0.4912, 0.5066, 0.9717], ["Ca", "1a", 0.4939, 0.0352, 0.9736], ["Ca", "1a", 0.5035, 0.0454, 0.4962], ["Ca", "1a", 0.4978, 0.5113, 0.4833], ["Ca", "1a", 1.0102, 0.4954, 0.9899], ["Mn", "1a", 0.2517, 0.7549, 0.7318], ["Mn", "1a", 0.259, 0.262, 0.2335], ["Mn", "1a", 0.263, 0.264, 0.7332], ["Mn", "1a", 0.283, 0.7609, 0.2431], ["Mn", "1a", 0.7274, 0.7567, 0.2286], ["Mn", "1a", 0.7483, 0.2644, 0.7399], ["Mn", "1a", 0.7552, 0.7523, 0.7519], ["Mn", "1a", 0.7616, 0.2612, 0.2419], ["O", "1a", 0.0107, 0.3008, 0.2334], ["O", "1a", 0.2024, 0.7219, 0.4692], ["O", "1a", 0.1993, 0.5028, 0.7613], ["O", "1a", 0.2991, 0.5105, 0.2041], ["O", "1a", 0.2454, 0.2377, 0.9755], ["O", "1a", 0.2515, 0.2846, 0.4888], ["O", "1a", 0.23, 0.009, 0.2557], ["O", "1a", 0.2895, 0.012, 0.7097], ["O", "1a", 0.296, 0.785, -0.0041], ["O", "1a", 0.5037, 0.7019, 0.7293], ["O", "1a", 0.5061, 0.3063, 0.7347], ["O", "1a", 0.512, 0.2257, 0.2379], ["O", "1a", 0.5336, 0.7889, 0.3568], ["O", "1a", 0.7154, 0.0074, 0.7607], ["O", "1a", 0.7818, 0.2307, 0.5027], ["O", "1a", 0.7952, 0.9981, 0.226], ["O", "1a", 0.7622, 0.2856, 0.9842], ["O", "1a", 0.7446, 0.5186, 0.2967], ["O", "1a", 0.8088, 0.5057, 0.7106], ["O", "1a", 0.7993, 0.7151, 0.0097], ["O", "1a", 1.0015, 0.8049, 0.7307]], "relaxed_in": "r²SCAN+U (U = 1.7 eV on Mn)", "starting_structure": "a calculated one from the Materials Project"}, "ground_state": {"method": "r²SCAN+U", "program": "dft", "energy_above_hull_meV_per_atom": 101, "band_gap_eV": 0.0, "magnetic_order": "ferromagnetic", "kind_of_order_is_decided_in_this_method": false}, "notes_on_the_results": {"notes": ["It is a half-metal in HSE06: the minority spin has a gap of 3.57 eV, with the Fermi level about 1.9 eV above the gap's lower edge.", "In r²SCAN+U it is a half-metal too.", "The remaining notes are on the crystal's structure and ground state.", "The crystal's relaxation moved far from the starting structure.", "The magnetic order is undecided, since the lowest states are too close to rank with confidence.", "The crystal comes out as a metal with its U, which suits insulators: a U favours moments, and an order of charges or orbitals that would open a gap can be missed."]}, "run_times": {"this_property": ["HSE06 single point with band energies, 2 runs (37 atoms, 36 k-points, bands at 10 k-points, spin-polarised): 5.2 to 7.1 min each on 32 vCPUs (Intel Xeon).", "PBEsol+U single point, 2 runs (37 atoms, 8 k-points, spin-polarised): 41 to 50 s each on 4 vCPUs (Intel Xeon).", "PBEsol+U search for the lowest filling of the orbitals (37 atoms, 8 k-points, spin-polarised, light settings): 18 min on 4 vCPUs (Intel Xeon).", "Together these used 7.9 vCPU-hours."]}}